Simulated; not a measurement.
{"material": "WN on diamond(001)", "family": "contacts to diamond", "design": {"semiconductor": "diamond", "face": "(001)", "contact": "WN", "termination": null}, "name": "WN on diamond(001)", "semiconductor": "diamond", "semiconductor_face": "(001)", "contact": "WN", "contact_structure": "WC type", "contact_space_group": "P-6m2", "spin": "none, so any magnetic order is left out", "terminating_element": null, "segregated_element": null, "method": "Periodic cells of alternating semiconductor and contact, each with two interfaces and its own orientation of the contact, which takes the strain. The learned potential PET-MAD chose each cell's endings and arrangement. Our DFT code then relaxed all but the semiconductor's middle in r²SCAN (PAW, 480 eV). A barrier joins r²SCAN's Fermi level to the bulk's HSE06 band edges through the electrostatic potential in that middle, with spin–orbit coupling in the valence edge. It and the interface energy are means of the cell's two interfaces. The interface energy is against the bulk semiconductor and the strained contact, whose strain energy is the learned potential's, at the chemical potentials given, which are in the middle of any range that is left free, and against the pure element for any added atoms. That with no reservoir has each cell at the potentials that favour it least, of those that the two crystals allow. A relaxation has settled once its forces are under 0.12 eV/Å and the next step promises under 0.03 eV, or once they are under 0.35 eV/Å and two steps have gained under 0.03 eV.", "check_against_measurements": {"summary": "This method failed its comparison with measurements on such contacts. Against published hole barriers of 38 contacts on bare or terminated diamond, it was 0.62 eV off (root mean square), and 0.31 eV too high on average. The difference between two contacts or terminations was 0.66 eV off, which ties with the 0.67 eV of predicting none. Compounds and interface energies are unchecked. That comparison came before terminated faces were made to keep their order, and a rerun of most of those cases was no better. The calculated gap is 5.30 eV, against a measured 5.47 (as quoted by Baumann and Nemanich, Journal of Applied Physics 83, 2072, 1998). So these values are this method's, and aren't known to be a real contact's.", "properties": {}}, "notes": ["every interface is clean and at 0 K; the search lets the outer 3 to 4 Å of each crystal mix, which for a reactive metal can take up most or all of the contact, as that may be only 11 Å thick", "the search is short and can miss the lowest arrangement, and the barriers have no image lowering or band bending", "the k-mesh is shifted to leave out the zone's centre, so states at a band's very edge aren't sampled; a negative barrier means that the Fermi level lies in the band, and its size is rough", "VASP supplied the band edges' small steps from the k-mesh to the true extrema, and the spin–orbit shift"], "electron_barrier_eV": 3.5, "hole_barrier_eV": 1.8, "hse06_band_gap_eV": 5.3, "interface_energy_J_per_m2": 1.44, "interface_energy_with_no_reservoir_J_per_m2": 1.6, "values_are": "means over the cells", "cells_without_a_result": 0, "barrier_standard_error_eV": 0.11, "barrier_standard_error_is": "from the difference between a cell's two interfaces", "chemical_potentials_against_the_elements_eV": {"C": 0.0, "W": -0.16, "N": -0.16}, "cells": [{"contact_face": "(0001)", "contact_strains_percent": [2.0, 0.9], "area_angstrom2": 50.7, "formula": "C176N34W28", "electron_barrier_eV": 3.58, "hole_barrier_eV": 1.72, "interface_energy_J_per_m2": 1.57, "rough_electron_barriers_at_the_semiconductors_upper_and_lower_faces_from_the_field_in_its_middle_eV": [3.79, 3.36], "k_mesh": [6, 4, 1], "largest_force_eV_per_angstrom": 0.196, "relaxation_settled": true, "thickest_mixed_layer_angstrom": 0.0, "contact_atoms": 62, "contact_atoms_over_3.6_angstrom_from_the_semiconductors": 35, "structure_from_the_learned_potential": {"lattice_angstrom": [[-5.035, 0.0, 0.0], [-2.518, -10.071, 0.0], [1.225, 4.519, 32.312]], "species": ["N", "N", "N", "N", "N", "N", "N", "W", "W", "W", "W", "W", "W", "W", "N", "N", "N", "N", "N", "N", "N", "C", "C", "C", "C", "C", "C", "C", "C", "C", "C", "C", "C", "C", "C", "C", "C", "C", "C", "C", "C", "C", "C", "C", "C", "C", "C", "C", "C", "C", "C", "C", "C", "C", "C", "C", "C", "C", "C", "C", "C", "C", "C", "C", "C", "C", "C", "C", "C", "C", "C", "C", "C", "C", "C", "C", "C", "C", "C", "C", "C", "C", "C", "C", "C", "C", "C", "C", "C", "C", "C", "C", "C", "C", "C", "C", "C", "C", "C", "C", "C", "C", "C", "C", "C", "C", "C", "C", "C", "C", "C", "C", "C", "C", "C", "C", "C", "C", "C", "C", "C", "C", "C", "C", "C", "C", "C", "C", "C", "C", "C", "C", "C", "C", "C", "C", "C", "C", "C", "C", "C", "C", "C", "C", "C", "C", "C", "C", "C", "C", "C", "C", "C", "C", "C", "C", "C", "C", "C", "C", "C", "C", "C", "C", "C", "C", "C", "C", "C", "C", "C", "C", "C", "C", "C", "C", "C", "C", "C", "C", "C", "C", "C", "C", "C", "C", "C", "C", "C", "C", "C", "C", "C", "C", "C", "C", "C", "N", "N", "N", "N", "N", "N", "W", "W", "W", "W", "W", "W", "W", "N", "N", "N", "N", "N", "N", "N", "W", "W", "W", "W", "W", "W", "W", "N", "N", "N", "N", "N", "N", "N", "W", "W", "W", "W", "W", "W", "W"], "cartesian_positions_angstrom": [[-4.917, -6.301, -13.88], [-2.458, -1.957, -13.873], [-5.008, -0.574, -13.847], [-4.988, -3.452, -13.83], [-4.986, -9.174, -13.827], [-2.441, -7.792, -13.815], [-2.488, -4.914, -13.658], [-4.171, -2.012, -12.457], [-1.653, -3.333, -12.435], [-4.182, -7.724, -12.403], [-6.631, -9.314, -12.383], [-1.616, -0.474, -12.377], [-4.202, -4.872, -12.29], [-1.939, -6.203, -11.791], [-2.508, -1.808, -11.229], [-5.044, -3.445, -11.187], [-2.529, -8.12, -11.163], [-5.018, -9.03, -11.09], [-5.069, -6.322, -11.05], [-5.037, -0.822, -11.059], [-2.552, -4.353, -10.953], [-2.528, -1.868, -9.804], [-5.058, -3.259, -9.779], [-5.031, -8.435, -9.719], [-2.516, -8.2, -9.723], [-5.057, -1.571, -9.72], [-5.006, -6.725, -9.695], [-2.553, -3.536, -9.663], [-2.471, -6.635, -9.632], [-3.778, -1.369, -8.947], [-1.281, -1.36, -8.94], [-6.289, -8.713, -8.925], [-3.766, -8.71, -8.928], [-1.259, -3.72, -8.904], [-3.761, -6.352, -8.876], [-3.811, -3.717, -8.89], [-6.258, -6.372, -8.838], [-6.284, -10.08, -8.121], [-3.782, -10.071, -8.119], [-6.267, -5.039, -8.051], [-3.801, -5.035, -8.05], [-1.268, -2.528, -7.943], [-3.783, -2.529, -7.935], [-3.769, -7.55, -7.918], [-6.268, -7.559, -7.9], [-5.032, -0.018, -7.193], [-5.029, -10.066, -7.186], [-2.514, -5.038, -7.144], [-5.036, -5.037, -7.129], [-2.519, -2.519, -7.075], [-5.043, -2.522, -7.081], [-2.51, -7.562, -7.067], [-5.019, -7.557, -7.055], [-2.521, -1.242, -6.236], [-5.041, -1.252, -6.24], [-2.513, -8.838, -6.238], [-2.522, -3.792, -6.224], [-2.518, -6.292, -6.218], [-5.031, -8.831, -6.233], [-5.03, -3.787, -6.219], [-5.033, -6.284, -6.213], [-1.259, -1.248, -5.34], [-3.781, -1.246, -5.344], [-3.775, -8.836, -5.344], [-6.29, -8.839, -5.341], [-1.257, -3.786, -5.336], [-6.292, -6.287, -5.33], [-3.777, -3.783, -5.326], [-3.778, -6.294, -5.325], [-1.262, -2.521, -4.453], [-6.298, -7.563, -4.456], [-3.772, -7.569, -4.451], [-3.774, -2.514, -4.451], [-6.294, -10.076, -4.444], [-3.777, -10.073, -4.445], [-3.776, -5.04, -4.444], [-1.26, -5.037, -4.443], [-5.036, -10.071, -3.561], [-5.036, -7.553, -3.561], [-5.036, -5.036, -3.561], [-2.518, -10.071, -3.561], [-2.518, -7.553, -3.561], [-2.518, -5.036, -3.561], [-2.518, -2.518, -3.561], [-5.036, -2.518, -3.561], [-5.036, -8.812, -2.67], [-5.036, -6.294, -2.67], [-5.036, -3.777, -2.67], [-2.518, -8.812, -2.67], [-2.518, -6.294, -2.67], [-2.518, -3.777, -2.67], [-2.518, -1.259, -2.67], [-5.036, -1.259, -2.67], [-1.259, -1.259, -1.78], [-3.777, -8.812, -1.78], [-3.777, -6.294, -1.78], [-3.777, -1.259, -1.78], [-6.294, -8.812, -1.78], [-6.294, -6.294, -1.78], [-1.259, -3.777, -1.78], [-3.777, -3.777, -1.78], [-3.777, -10.071, -0.89], [-3.777, -7.553, -0.89], [-3.777, -5.036, -0.89], [-3.777, 0.0, -0.89], [-6.294, -7.553, -0.89], [-6.294, -5.036, -0.89], [-1.259, -2.518, -0.89], [-3.777, -2.518, -0.89], [-5.036, -2.518, 0.0], [-2.518, -10.071, 0.0], [-2.518, -7.553, 0.0], [-2.518, -2.518, 0.0], [-5.036, -10.071, 0.0], [-5.036, -7.553, 0.0], [-5.036, -5.036, 0.0], [-2.518, -5.036, 0.0], [-5.036, -1.259, 0.89], [-2.518, -8.812, 0.89], [-2.518, -6.294, 0.89], [-2.518, -1.259, 0.89], [-5.036, -8.812, 0.89], [-5.036, -6.294, 0.89], [-5.036, -3.777, 0.89], [-2.518, -3.777, 0.89], [-3.777, -3.777, 1.78], [-3.777, -1.259, 1.78], [-6.294, -8.812, 1.78], [-1.259, -3.777, 1.78], [-1.259, -1.259, 1.78], [-3.777, -8.812, 1.78], [-3.777, -6.294, 1.78], [-6.294, -6.294, 1.78], [-3.777, -2.518, 2.67], [-6.294, -10.071, 2.67], [-6.294, -7.553, 2.67], [-1.259, -2.518, 2.67], [-3.777, -10.071, 2.67], [-3.777, -7.553, 2.67], [-3.777, -5.036, 2.67], [-1.259, -5.036, 2.67], [-2.518, -5.036, 3.561], [-2.518, -2.518, 3.561], [-5.036, -10.071, 3.561], [-5.036, -5.036, 3.561], [-5.036, -2.518, 3.561], [-2.518, -10.071, 3.561], [-2.518, -7.553, 3.561], [-5.036, -7.553, 3.561], [-2.516, -8.822, 4.451], [-5.033, -8.824, 4.452], [-5.04, -1.242, 4.454], [-2.525, -1.245, 4.453], [-5.028, -6.283, 4.45], [-2.52, -3.792, 4.449], [-5.033, -3.792, 4.449], [-2.513, -6.285, 4.453], [-6.288, -8.821, 5.334], [-3.783, -1.248, 5.338], [-3.774, -8.825, 5.341], [-6.284, -6.279, 5.332], [-1.27, -1.243, 5.337], [-3.779, -3.783, 5.34], [-3.773, -6.278, 5.345], [-1.262, -3.788, 5.329], [-3.792, -2.515, 6.185], [-1.274, -2.517, 6.174], [-6.272, -7.548, 6.178], [-3.76, -7.554, 6.183], [-6.289, -5.041, 6.262], [-3.768, -5.024, 6.286], [-6.295, -10.059, 6.267], [-3.782, -10.076, 6.278], [-5.065, -2.514, 7.036], [-2.538, -2.515, 7.032], [-2.497, -7.547, 7.017], [-5.001, -7.549, 7.048], [-5.052, -5.035, 7.197], [-2.491, -5.034, 7.194], [-2.506, -10.061, 7.192], [-5.05, -10.061, 7.203], [-5.075, -3.692, 8.001], [-2.56, -1.339, 8.005], [-5.058, -1.334, 8.019], [-2.49, -8.71, 7.991], [-2.49, -6.385, 7.988], [-2.533, -3.689, 8.017], [-4.995, -8.716, 8.045], [-4.992, -6.378, 8.042], [-1.311, -1.533, 8.782], [-3.828, -3.494, 8.778], [-6.268, -6.707, 8.794], [-6.268, -8.401, 8.794], [-3.82, -1.818, 8.876], [-1.295, -3.208, 8.876], [-3.71, -8.352, 8.882], [-3.707, -6.746, 8.884], [-1.323, -0.744, 10.07], [-3.843, -4.287, 10.063], [-6.368, -8.902, 10.135], [-6.366, -6.204, 10.135], [-3.821, -1.695, 10.291], [-1.298, -3.334, 10.29], [-3.187, -6.151, 10.996], [-3.187, -8.946, 10.996], [-2.972, -0.292, 11.402], [-5.49, -4.741, 11.399], [-5.603, -7.552, 11.503], [-0.439, -1.831, 11.522], [-2.957, -3.198, 11.511], [-3.78, -7.551, 12.684], [-3.801, -4.72, 12.796], [-1.289, -0.305, 12.803], [-6.25, -8.995, 12.981], [-6.251, -6.105, 12.976], [-3.773, -1.762, 12.905], [-1.253, -3.256, 12.908], [-0.411, -1.765, 14.325], [-2.887, -0.346, 14.291], [-2.956, -8.961, 14.144], [-5.41, -4.679, 14.269], [-2.932, -3.247, 14.277], [-5.4, -7.554, 14.268], [-2.953, -6.136, 14.15], [-1.221, -0.354, 15.708], [-6.257, -8.99, 15.713], [-3.741, -7.561, 15.619], [-1.233, -3.223, 15.693], [-3.746, -1.795, 15.685], [-6.255, -6.115, 15.689], [-3.746, -4.667, 15.665], [-0.396, -1.785, 17.246], [-2.861, -0.368, 17.126], [-2.925, -9.004, 17.061], [-5.436, -4.66, 17.088], [-2.874, -3.213, 17.113], [-5.411, -7.549, 17.075], [-2.911, -6.104, 17.033]]}, "structure_relaxed_in_r2scan": {"lattice_angstrom": [[-5.035, 0.0, 0.0], [-2.518, -10.071, 0.0], [1.257, 4.52, 32.393]], "species": ["N", "N", "N", "N", "N", "N", "N", "W", "W", "W", "W", "W", "W", "W", "N", "N", "N", "N", "N", "N", "N", "C", "C", "C", "C", "C", "C", "C", "C", "C", "C", "C", "C", "C", "C", "C", "C", "C", "C", "C", "C", "C", "C", "C", "C", "C", "C", "C", "C", "C", "C", "C", "C", "C", "C", "C", "C", "C", "C", "C", "C", "C", "C", "C", "C", "C", "C", "C", "C", "C", "C", "C", "C", "C", "C", "C", "C", "C", "C", "C", "C", "C", "C", "C", "C", "C", "C", "C", "C", "C", "C", "C", "C", "C", "C", "C", "C", "C", "C", "C", "C", "C", "C", "C", "C", "C", "C", "C", "C", "C", "C", "C", "C", "C", "C", "C", "C", "C", "C", "C", "C", "C", "C", "C", "C", "C", "C", "C", "C", "C", "C", "C", "C", "C", "C", "C", "C", "C", "C", "C", "C", "C", "C", "C", "C", "C", "C", "C", "C", "C", "C", "C", "C", "C", "C", "C", "C", "C", "C", "C", "C", "C", "C", "C", "C", "C", "C", "C", "C", "C", "C", "C", "C", "C", "C", "C", "C", "C", "C", "C", "C", "C", "C", "C", "C", "C", "C", "C", "C", "C", "C", "C", "C", "C", "C", "C", "C", "N", "N", "N", "N", "N", "N", "W", "W", "W", "W", "W", "W", "W", "N", "N", "N", "N", "N", "N", "N", "W", "W", "W", "W", "W", "W", "W", "N", "N", "N", "N", "N", "N", "N", "W", "W", "W", "W", "W", "W", "W"], "cartesian_positions_angstrom": [[-4.965, -6.303, -13.929], [-2.486, -1.956, -13.899], [-5.031, -0.575, -13.851], [-5.002, -3.452, -13.846], [-4.995, -9.169, -13.843], [-2.426, -7.777, -13.892], [-2.471, -4.869, -13.854], [-4.186, -2.003, -12.486], [-1.679, -3.348, -12.47], [-4.163, -7.71, -12.443], [-6.659, -9.296, -12.429], [-1.619, -0.468, -12.401], [-4.149, -4.858, -12.306], [-2.024, -6.183, -11.664], [-2.523, -1.798, -11.24], [-5.049, -3.445, -11.209], [-2.527, -8.114, -11.162], [-5.02, -8.996, -11.116], [-5.055, -6.296, -11.078], [-5.048, -0.847, -11.063], [-2.562, -4.317, -10.937], [-2.535, -1.863, -9.809], [-5.056, -3.249, -9.791], [-5.028, -8.415, -9.743], [-2.517, -8.208, -9.721], [-5.055, -1.571, -9.738], [-5.004, -6.727, -9.714], [-2.548, -3.522, -9.678], [-2.478, -6.638, -9.618], [-3.78, -1.342, -8.955], [-1.283, -1.347, -8.95], [-6.289, -8.711, -8.937], [-3.774, -8.712, -8.933], [-1.258, -3.721, -8.914], [-3.765, -6.351, -8.875], [-3.814, -3.714, -8.902], [-6.254, -6.364, -8.844], [-6.287, -10.064, -8.13], [-3.791, -10.066, -8.127], [-6.265, -5.035, -8.061], [-3.806, -5.033, -8.066], [-1.268, -2.522, -7.95], [-3.791, -2.518, -7.95], [-3.777, -7.549, -7.915], [-6.27, -7.556, -7.904], [-5.037, -0.013, -7.201], [-5.037, -10.065, -7.188], [-2.519, -5.026, -7.16], [-5.035, -5.032, -7.135], [-2.527, -2.513, -7.091], [-5.043, -2.512, -7.088], [-2.512, -7.56, -7.067], [-5.025, -7.561, -7.052], [-2.52, -1.243, -6.242], [-5.04, -1.246, -6.242], [-2.514, -8.836, -6.239], [-2.518, -3.78, -6.232], [-2.516, -6.284, -6.226], [-5.032, -8.831, -6.228], [-5.037, -3.779, -6.225], [-5.033, -6.284, -6.213], [-1.26, -1.242, -5.345], [-3.779, -1.245, -5.349], [-3.773, -8.83, -5.344], [-6.293, -8.832, -5.342], [-1.26, -3.785, -5.339], [-6.294, -6.282, -5.334], [-3.776, -3.784, -5.341], [-3.774, -6.281, -5.334], [-1.26, -2.516, -4.457], [-6.296, -7.556, -4.454], [-3.774, -7.555, -4.454], [-3.776, -2.517, -4.457], [-6.295, -10.073, -4.448], [-3.776, -10.068, -4.447], [-3.776, -5.032, -4.444], [-1.26, -5.034, -4.444], [-5.036, -10.071, -3.561], [-5.036, -7.553, -3.561], [-5.036, -5.036, -3.561], [-2.518, -10.071, -3.561], [-2.518, -7.553, -3.561], [-2.518, -5.036, -3.561], [-2.518, -2.518, -3.561], [-5.036, -2.518, -3.561], [-5.036, -8.812, -2.67], [-5.036, -6.294, -2.67], [-5.036, -3.777, -2.67], [-2.518, -8.812, -2.67], [-2.518, -6.294, -2.67], [-2.518, -3.777, -2.67], [-2.518, -1.259, -2.67], [-5.036, -1.259, -2.67], [-1.259, -1.259, -1.78], [-3.777, -8.812, -1.78], [-3.777, -6.294, -1.78], [-3.777, -1.259, -1.78], [-6.294, -8.812, -1.78], [-6.294, -6.294, -1.78], [-1.259, -3.777, -1.78], [-3.777, -3.777, -1.78], [-3.777, -10.071, -0.89], [-3.777, -7.553, -0.89], [-3.777, -5.036, -0.89], [-3.777, 0.0, -0.89], [-6.294, -7.553, -0.89], [-6.294, -5.036, -0.89], [-1.259, -2.518, -0.89], [-3.777, -2.518, -0.89], [-5.036, -2.518, 0.0], [-2.518, -10.071, 0.0], [-2.518, -7.553, 0.0], [-2.518, -2.518, 0.0], [-5.036, -10.071, 0.0], [-5.036, -7.553, 0.0], [-5.036, -5.036, 0.0], [-2.518, -5.036, 0.0], [-5.036, -1.259, 0.89], [-2.518, -8.812, 0.89], [-2.518, -6.294, 0.89], [-2.518, -1.259, 0.89], [-5.036, -8.812, 0.89], [-5.036, -6.294, 0.89], [-5.036, -3.777, 0.89], [-2.518, -3.777, 0.89], [-3.777, -3.777, 1.78], [-3.777, -1.259, 1.78], [-6.294, -8.812, 1.78], [-1.259, -3.777, 1.78], [-1.259, -1.259, 1.78], [-3.777, -8.812, 1.78], [-3.777, -6.294, 1.78], [-6.294, -6.294, 1.78], [-3.777, -2.518, 2.67], [-6.294, -10.071, 2.67], [-6.294, -7.553, 2.67], [-1.259, -2.518, 2.67], [-3.777, -10.071, 2.67], [-3.777, -7.553, 2.67], [-3.777, -5.036, 2.67], [-1.259, -5.036, 2.67], [-2.518, -5.036, 3.561], [-2.518, -2.518, 3.561], [-5.036, -10.071, 3.561], [-5.036, -5.036, 3.561], [-5.036, -2.518, 3.561], [-2.518, -10.071, 3.561], [-2.518, -7.553, 3.561], [-5.036, -7.553, 3.561], [-2.514, -8.824, 4.451], [-5.032, -8.826, 4.45], [-5.037, -1.246, 4.453], [-2.52, -1.247, 4.452], [-5.03, -6.281, 4.449], [-2.52, -3.789, 4.452], [-5.036, -3.789, 4.452], [-2.515, -6.282, 4.451], [-6.286, -8.821, 5.337], [-3.779, -1.243, 5.343], [-3.773, -8.826, 5.342], [-6.286, -6.284, 5.336], [-1.264, -1.246, 5.343], [-3.781, -3.788, 5.345], [-3.774, -6.281, 5.344], [-1.262, -3.792, 5.341], [-3.792, -2.517, 6.187], [-1.274, -2.518, 6.184], [-6.273, -7.552, 6.178], [-3.763, -7.554, 6.181], [-6.295, -5.046, 6.277], [-3.778, -5.029, 6.291], [-6.295, -10.06, 6.277], [-3.779, -10.077, 6.291], [-5.06, -2.514, 7.044], [-2.54, -2.52, 7.043], [-2.496, -7.554, 7.018], [-5.005, -7.551, 7.05], [-5.053, -5.043, 7.211], [-2.503, -5.044, 7.206], [-2.504, -10.059, 7.206], [-5.054, -10.062, 7.213], [-5.081, -3.7, 8.015], [-2.562, -1.336, 8.015], [-5.052, -1.327, 8.029], [-2.494, -8.717, 8.002], [-2.494, -6.388, 7.997], [-2.535, -3.706, 8.03], [-4.994, -8.727, 8.047], [-4.996, -6.376, 8.047], [-1.307, -1.533, 8.798], [-3.826, -3.499, 8.798], [-6.268, -6.712, 8.805], [-6.266, -8.387, 8.804], [-3.816, -1.828, 8.881], [-1.298, -3.209, 8.884], [-3.714, -8.349, 8.888], [-3.712, -6.758, 8.885], [-1.324, -0.748, 10.074], [-3.846, -4.287, 10.075], [-6.376, -8.898, 10.151], [-6.381, -6.187, 10.15], [-3.819, -1.7, 10.301], [-1.307, -3.338, 10.304], [-3.227, -6.228, 10.981], [-3.199, -8.888, 11.006], [-2.986, -0.286, 11.418], [-5.488, -4.738, 11.426], [-5.66, -7.538, 11.555], [-0.455, -1.826, 11.536], [-2.979, -3.205, 11.537], [-3.813, -7.521, 12.776], [-3.817, -4.695, 12.882], [-1.302, -0.25, 12.712], [-6.329, -9.021, 13.005], [-6.346, -6.082, 13.01], [-3.787, -1.762, 12.892], [-1.268, -3.256, 12.896], [-0.438, -1.788, 14.353], [-2.914, -0.343, 14.298], [-3.01, -8.995, 14.168], [-5.428, -4.687, 14.28], [-2.969, -3.244, 14.322], [-5.464, -7.557, 14.277], [-2.993, -6.096, 14.221], [-1.237, -0.339, 15.629], [-6.271, -8.993, 15.785], [-3.777, -7.56, 15.656], [-1.248, -3.243, 15.691], [-3.775, -1.795, 15.688], [-6.286, -6.132, 15.762], [-3.766, -4.64, 15.729], [-0.406, -1.786, 17.252], [-2.828, -0.358, 17.156], [-2.971, -9.018, 17.066], [-5.438, -4.645, 17.108], [-2.861, -3.226, 17.178], [-5.397, -7.565, 17.118], [-2.949, -6.11, 17.085]]}}, {"contact_face": "(0001)", "contact_strains_percent": [6.0, 2.0], "area_angstrom2": 38.0, "formula": "C120N25W20", "electron_barrier_eV": 3.43, "hole_barrier_eV": 1.87, "interface_energy_J_per_m2": 1.31, "k_mesh": [6, 4, 1], "largest_force_eV_per_angstrom": 0.277, "relaxation_settled": true, "thickest_mixed_layer_angstrom": 0.0, "contact_atoms": 45, "contact_atoms_over_3.6_angstrom_from_the_semiconductors": 25, "structure_from_the_learned_potential": {"lattice_angstrom": [[-5.035, 0.0, 0.0], [-2.518, -7.553, 0.0], [1.25, 1.503, 30.571]], "species": ["N", "N", "N", "N", "N", "W", "W", "W", "W", "W", "N", "N", "N", "N", "N", "C", "C", "C", "C", "C", "C", "C", "C", "C", "C", "C", "C", "C", "C", "C", "C", "C", "C", "C", "C", "C", "C", "C", "C", "C", "C", "C", "C", "C", "C", "C", "C", "C", "C", "C", "C", "C", "C", "C", "C", "C", "C", "C", "C", "C", "C", "C", "C", "C", "C", "C", "C", "C", "C", "C", "C", "C", "C", "C", "C", "C", "C", "C", "C", "C", "C", "C", "C", "C", "C", "C", "C", "C", "C", "C", "C", "C", "C", "C", "C", "C", "C", "C", "C", "C", "C", "C", "C", "C", "C", "C", "C", "C", "C", "C", "C", "C", "C", "C", "C", "C", "C", "C", "C", "C", "C", "C", "C", "C", "C", "C", "C", "C", "C", "C", "C", "C", "C", "C", "C", "N", "N", "N", "N", "N", "W", "W", "W", "W", "W", "N", "N", "N", "N", "N", "W", "W", "W", "W", "W", "N", "N", "N", "N", "N", "W", "W", "W", "W", "W"], "cartesian_positions_angstrom": [[-1.05, -1.261, -13.036], [-3.634, -5.782, -12.997], [-6.151, -4.28, -12.989], [-3.62, -2.818, -13.04], [-6.122, -7.239, -13.037], [-2.763, -7.351, -11.553], [-5.293, -2.731, -11.558], [-2.789, -4.37, -11.519], [-5.307, -5.707, -11.52], [-3.216, -1.265, -10.595], [-6.132, -4.103, -10.305], [-3.612, -5.981, -10.308], [-1.154, -1.262, -10.281], [-3.722, -3.211, -10.16], [-6.232, -6.869, -10.157], [-5.832, -3.862, -8.893], [-3.313, -6.222, -8.894], [-0.776, -1.268, -8.875], [-4.162, -3.696, -8.838], [-6.678, -6.393, -8.836], [-4.149, -1.263, -8.74], [-3.715, -5.006, -8.053], [-1.196, -2.54, -8.07], [-3.715, -7.548, -8.069], [-6.232, -5.082, -8.049], [-3.889, -2.514, -7.93], [-3.887, -0.015, -7.928], [-2.524, -2.523, -7.183], [-2.529, -0.007, -7.183], [-2.481, -4.979, -7.136], [-4.991, -5.11, -7.137], [-5.077, -2.538, -7.03], [-2.556, -7.547, -7.03], [-2.514, -1.263, -6.267], [-5.012, -6.318, -6.24], [-2.495, -3.768, -6.244], [-2.522, -6.277, -6.208], [-5.038, -3.81, -6.209], [-5.071, -1.267, -6.169], [-3.779, -1.26, -5.34], [-6.288, -6.287, -5.347], [-3.768, -3.787, -5.345], [-3.773, -6.293, -5.331], [-1.28, -1.261, -5.327], [-6.292, -3.788, -5.333], [-3.77, 0.005, -4.458], [-3.771, -2.527, -4.458], [-6.294, -5.039, -4.446], [-3.775, -5.039, -4.449], [-3.783, -7.556, -4.446], [-1.264, -2.522, -4.45], [-5.036, -5.036, -3.561], [-5.036, -2.518, -3.561], [-2.518, -5.036, -3.561], [-2.518, -2.518, -3.561], [-2.518, 0.0, -3.561], [0.0, 0.0, -3.561], [-5.036, -3.777, -2.67], [-5.036, -1.259, -2.67], [-2.518, -3.777, -2.67], [-2.518, -1.259, -2.67], [-5.036, -6.294, -2.67], [-2.518, -6.294, -2.67], [-3.777, -6.294, -1.78], [-3.777, -3.777, -1.78], [-6.294, -6.294, -1.78], [-6.294, -3.777, -1.78], [-1.259, -1.259, -1.78], [-3.777, -1.259, -1.78], [-3.777, -5.036, -0.89], [-3.777, -2.518, -0.89], [-6.294, -5.036, -0.89], [-1.259, -2.518, -0.89], [-1.259, 0.0, -0.89], [-3.777, 0.0, -0.89], [-2.518, -7.553, 0.0], [-2.518, -5.036, 0.0], [-5.036, -7.553, 0.0], [-5.036, -5.036, 0.0], [-5.036, -2.518, 0.0], [-2.518, -2.518, 0.0], [-2.518, -6.294, 0.89], [-2.518, -3.777, 0.89], [-5.036, -6.294, 0.89], [-5.036, -3.777, 0.89], [-5.036, -1.259, 0.89], [-2.518, -1.259, 0.89], [-3.777, -1.259, 1.78], [-6.294, -6.294, 1.78], [-1.259, -1.259, 1.78], [-3.777, -6.294, 1.78], [-3.777, -3.777, 1.78], [-1.259, -3.777, 1.78], [-6.294, -7.553, 2.67], [-6.294, -5.036, 2.67], [-3.777, -7.553, 2.67], [-3.777, -5.036, 2.67], [-3.777, -2.518, 2.67], [-1.259, -2.518, 2.67], [-2.518, -2.518, 3.561], [-5.036, -7.553, 3.561], [-5.036, -2.518, 3.561], [-2.518, -7.553, 3.561], [-2.518, -5.036, 3.561], [-5.036, -5.036, 3.561], [-2.521, -3.782, 4.447], [-2.544, -1.258, 4.442], [-5.038, -6.289, 4.445], [-5.031, -3.779, 4.455], [-2.514, -6.293, 4.453], [-5.036, -1.26, 4.457], [-1.295, -1.258, 5.284], [-6.3, -3.798, 5.324], [-3.783, -6.27, 5.324], [-3.76, -3.764, 5.358], [-6.279, -6.308, 5.359], [-3.775, -1.259, 5.39], [-1.288, -2.527, 6.14], [-3.811, -7.54, 6.144], [-6.257, -5.098, 6.252], [-3.739, -4.97, 6.251], [-3.785, -2.521, 6.297], [-6.31, -7.553, 6.297], [-5.147, -2.5, 7.053], [-0.114, -0.011, 7.057], [-4.976, -4.997, 7.174], [-2.46, -5.059, 7.176], [-2.446, -2.528, 7.178], [-4.974, -7.53, 7.182], [-5.421, -1.257, 7.87], [-2.91, -6.38, 7.953], [-5.422, -3.68, 7.958], [-2.047, -1.254, 7.991], [-4.576, -6.213, 8.023], [-2.054, -3.843, 8.021], [-2.468, -6.861, 9.279], [-2.417, -1.253, 9.401], [-4.977, -3.202, 9.281], [-4.88, -5.968, 9.433], [-2.357, -4.093, 9.432], [-4.476, -1.249, 9.71], [-6.571, -5.705, 10.644], [-4.054, -4.363, 10.639], [-4.038, -7.336, 10.684], [-1.512, -2.712, 10.672], [-2.364, -7.237, 12.167], [-4.872, -2.817, 12.16], [-2.38, -4.274, 12.11], [-4.896, -5.782, 12.111], [-2.315, -1.242, 12.16], [-4.074, -4.264, 13.457], [-1.514, -2.748, 13.44], [-4.047, -1.252, 13.357], [-4.03, -7.309, 13.478], [-6.59, -5.789, 13.454], [-4.891, -2.764, 14.868], [-2.362, -1.262, 14.835], [-7.395, -7.292, 14.86], [-4.892, -5.787, 14.826], [-2.37, -4.275, 14.844], [-4.077, -4.29, 16.234], [-1.558, -2.762, 16.241], [-4.033, -1.245, 16.221], [-4.049, -7.304, 16.338], [-6.556, -5.807, 16.256]]}, "structure_relaxed_in_r2scan": {"lattice_angstrom": [[-5.035, 0.0, 0.0], [-2.518, -7.553, 0.0], [1.262, 1.52, 30.61]], "species": ["N", "N", "N", "N", "N", "W", "W", "W", "W", "W", "N", "N", "N", "N", "N", "C", "C", "C", "C", "C", "C", "C", "C", "C", "C", "C", "C", "C", "C", "C", "C", "C", "C", "C", "C", "C", "C", "C", "C", "C", "C", "C", "C", "C", "C", "C", "C", "C", "C", "C", "C", "C", "C", "C", "C", "C", "C", "C", "C", "C", "C", "C", "C", "C", "C", "C", "C", "C", "C", "C", "C", "C", "C", "C", "C", "C", "C", "C", "C", "C", "C", "C", "C", "C", "C", "C", "C", "C", "C", "C", "C", "C", "C", "C", "C", "C", "C", "C", "C", "C", "C", "C", "C", "C", "C", "C", "C", "C", "C", "C", "C", "C", "C", "C", "C", "C", "C", "C", "C", "C", "C", "C", "C", "C", "C", "C", "C", "C", "C", "C", "C", "C", "C", "C", "C", "N", "N", "N", "N", "N", "W", "W", "W", "W", "W", "N", "N", "N", "N", "N", "W", "W", "W", "W", "W", "N", "N", "N", "N", "N", "W", "W", "W", "W", "W"], "cartesian_positions_angstrom": [[-1.064, -1.264, -13.057], [-3.655, -5.796, -12.981], [-6.174, -4.273, -12.972], [-3.628, -2.818, -13.104], [-6.119, -7.265, -13.067], [-2.758, -7.308, -11.572], [-5.305, -2.781, -11.592], [-2.81, -4.358, -11.554], [-5.332, -5.698, -11.546], [-3.186, -1.268, -10.602], [-6.141, -4.102, -10.319], [-3.611, -5.969, -10.325], [-1.154, -1.252, -10.296], [-3.758, -3.2, -10.184], [-6.255, -6.864, -10.174], [-5.829, -3.85, -8.906], [-3.305, -6.218, -8.911], [-0.787, -1.257, -8.898], [-4.174, -3.689, -8.849], [-6.682, -6.377, -8.847], [-4.129, -1.26, -8.766], [-3.714, -5.004, -8.068], [-1.192, -2.529, -8.084], [-3.709, -7.539, -8.085], [-6.231, -5.065, -8.062], [-3.876, -2.501, -7.954], [-3.873, -0.017, -7.955], [-2.518, -2.518, -7.194], [-2.517, 0.005, -7.199], [-2.48, -4.968, -7.145], [-4.992, -5.104, -7.143], [-5.066, -2.531, -7.042], [-2.545, -7.534, -7.044], [-2.513, -1.256, -6.283], [-5.007, -6.314, -6.249], [-2.492, -3.756, -6.253], [-2.514, -6.264, -6.218], [-5.034, -3.804, -6.219], [-5.069, -1.256, -6.189], [-3.778, -1.258, -5.349], [-6.28, -6.289, -5.349], [-3.764, -3.778, -5.351], [-3.768, -6.293, -5.338], [-1.277, -1.259, -5.334], [-6.289, -3.776, -5.34], [-3.772, 0.001, -4.456], [-3.773, -2.518, -4.457], [-6.295, -5.033, -4.455], [-3.777, -5.036, -4.456], [-3.781, -7.555, -4.444], [-1.263, -2.516, -4.446], [-5.036, -5.036, -3.561], [-5.036, -2.518, -3.561], [-2.518, -5.036, -3.561], [-2.518, -2.518, -3.561], [-2.518, 0.0, -3.561], [0.0, 0.0, -3.561], [-5.036, -3.777, -2.67], [-5.036, -1.259, -2.67], [-2.518, -3.777, -2.67], [-2.518, -1.259, -2.67], [-5.036, -6.294, -2.67], [-2.518, -6.294, -2.67], [-3.777, -6.294, -1.78], [-3.777, -3.777, -1.78], [-6.294, -6.294, -1.78], [-6.294, -3.777, -1.78], [-1.259, -1.259, -1.78], [-3.777, -1.259, -1.78], [-3.777, -5.036, -0.89], [-3.777, -2.518, -0.89], [-6.294, -5.036, -0.89], [-1.259, -2.518, -0.89], [-1.259, 0.0, -0.89], [-3.777, 0.0, -0.89], [-2.518, -7.553, 0.0], [-2.518, -5.036, 0.0], [-5.036, -7.553, 0.0], [-5.036, -5.036, 0.0], [-5.036, -2.518, 0.0], [-2.518, -2.518, 0.0], [-2.518, -6.294, 0.89], [-2.518, -3.777, 0.89], [-5.036, -6.294, 0.89], [-5.036, -3.777, 0.89], [-5.036, -1.259, 0.89], [-2.518, -1.259, 0.89], [-3.777, -1.259, 1.78], [-6.294, -6.294, 1.78], [-1.259, -1.259, 1.78], [-3.777, -6.294, 1.78], [-3.777, -3.777, 1.78], [-1.259, -3.777, 1.78], [-6.294, -7.553, 2.67], [-6.294, -5.036, 2.67], [-3.777, -7.553, 2.67], [-3.777, -5.036, 2.67], [-3.777, -2.518, 2.67], [-1.259, -2.518, 2.67], [-2.518, -2.518, 3.561], [-5.036, -7.553, 3.561], [-5.036, -2.518, 3.561], [-2.518, -7.553, 3.561], [-2.518, -5.036, 3.561], [-5.036, -5.036, 3.561], [-2.515, -3.783, 4.449], [-2.532, -1.259, 4.442], [-5.034, -6.288, 4.446], [-5.033, -3.779, 4.457], [-2.514, -6.291, 4.456], [-5.041, -1.259, 4.457], [-1.292, -1.257, 5.298], [-6.297, -3.801, 5.336], [-3.781, -6.271, 5.331], [-3.759, -3.755, 5.361], [-6.274, -6.319, 5.357], [-3.77, -1.26, 5.386], [-1.287, -2.527, 6.155], [-3.802, -7.541, 6.156], [-6.256, -5.107, 6.249], [-3.737, -4.968, 6.251], [-3.776, -2.516, 6.307], [-6.296, -7.556, 6.304], [-5.133, -2.504, 7.066], [-0.095, -0.013, 7.065], [-4.974, -4.999, 7.173], [-2.456, -5.076, 7.174], [-2.449, -2.531, 7.196], [-4.968, -7.534, 7.193], [-5.389, -1.257, 7.872], [-2.911, -6.382, 7.964], [-5.431, -3.693, 7.961], [-2.05, -1.252, 8.007], [-4.566, -6.214, 8.018], [-2.055, -3.86, 8.017], [-2.489, -6.871, 9.295], [-2.413, -1.257, 9.408], [-5.002, -3.207, 9.289], [-4.875, -5.966, 9.434], [-2.356, -4.109, 9.431], [-4.445, -1.26, 9.71], [-6.582, -5.71, 10.665], [-4.062, -4.37, 10.657], [-4.032, -7.295, 10.696], [-1.512, -2.775, 10.686], [-2.357, -7.257, 12.212], [-4.865, -2.817, 12.182], [-2.388, -4.278, 12.088], [-4.908, -5.798, 12.084], [-2.313, -1.257, 12.164], [-4.088, -4.285, 13.475], [-1.508, -2.775, 13.454], [-4.043, -1.265, 13.366], [-4.03, -7.314, 13.496], [-6.598, -5.777, 13.493], [-4.896, -2.769, 14.887], [-2.355, -1.28, 14.811], [-7.399, -7.278, 14.903], [-4.9, -5.782, 14.837], [-2.394, -4.28, 14.858], [-4.087, -4.276, 16.246], [-1.56, -2.78, 16.233], [-4.033, -1.24, 16.221], [-4.052, -7.294, 16.349], [-6.539, -5.786, 16.276]]}}], "notes_on_the_results": {"notes": ["the search could add or remove atoms at the chemical potentials given, as if from a reservoir, and the interface energy includes what that gained; had the two crystals been their only source, with pure elements left over, the same cells would give 1.60 J/m², or less if those elements reacted in turn"]}, "run_times": ["structure search with the learned potential PET-MAD, 7 runs (129 to 242 atoms): 733 to 1,535 s each on 16 vCPUs (AMD EPYC, Intel Xeon).", "r²SCAN relaxation in our DFT code, 2 runs (165 to 238 atoms): 480 to 1,086 s each on 16 vCPUs (AMD EPYC, Intel Xeon).", "r²SCAN single point in our DFT code (238 atoms): 660 s on 16 vCPUs (AMD EPYC).", "r²SCAN single point in our DFT code (165 atoms): 123 s on 16 vCPUs (Intel Xeon)."]}